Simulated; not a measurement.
{"formula": "Ni3PdSi4", "space_group": "P2_1/m", "property": "core-level shift in X-ray photoemission", "of": {"line": "Pd 3d", "reference": "palladium, in space group 225"}, "method": {"name": "r²SCAN without spin–orbit coupling, with a core electron lifted to the Fermi level on one atom in a supercell of 64 atoms, and the valence electrons relaxed (ΔSCF). Our own script subtracts the reference crystal's result", "program": "VASP 6.6.1", "known_error": "In our tests on 43 lines of metals it missed the measured shifts by 0.3 eV on average, and Pd's and Pt's in intermetallics were about 0.6 too high."}, "notes": ["A positive shift is a higher binding energy than the reference's. The initial-state part is from the level's depth in the ground state, and the screening part is positive where the hole is screened less well than in the reference. Satellites, vibrations and surfaces are left out.", "The level's depth is from the crystal's own cell, and the screening part from two runs of the supercell with the same settings, with the hole and without. There the hole's atom is a species of its own, and the others may have softer PAW files.", "The reference was calculated at its measured structure."], "structure": {"cell": {"a": 5.247, "b": 3.362, "c": 11.474, "beta": 90.28}, "sites": [["Ni", "2e", 0.0026, 0.25, 0.3509], ["Ni", "2e", 0.5063, 0.25, 0.4103], ["Ni", "2e", 0.5079, 0.25, 0.9006], ["Pd", "2e", 0.0063, 0.25, 0.8412], ["Si", "2e", 0.1786, 0.25, 0.5395], ["Si", "2e", 0.2023, 0.25, 0.0392], ["Si", "2e", 0.6615, 0.25, 0.2203], ["Si", "2e", 0.6766, 0.25, 0.6979]], "relaxed_in": "r²SCAN", "starting_structure": "an ordered model of a disordered alloy, made by putting other elements into a structure from the Materials Project or the Crystallography Open Database and relaxing it with the learned potential PET-OMat"}, "values": {"binding_energy_from_the_fermi_level_eV": 337.81, "binding_energy_shift_eV": 2.73, "initial_state_part_eV": 2.01, "screening_part_eV": 0.72, "counted_from": "the Fermi level", "reference_counted_from": "the Fermi level"}, "ground_state": {"method": "r²SCAN", "program": "our DFT code", "energy_above_hull_meV_per_atom": 32, "magnetic_order": "none"}, "run_times": {"this_property": ["VASP, r²SCAN ground state with its core levels, 2 runs: 15 s (1 atom, 24×24×24 k-mesh) and 9.5 min (16 atoms, 420 k-points) on 16 vCPUs (AMD EPYC).", "VASP, r²SCAN ΔSCF core-level binding energy from a ground state and a core-hole run, 2 runs: 4.9 min (27 atoms, 4×4×4 k-mesh) and 14 min (64 atoms, 30 k-points) on 16 vCPUs.", "Together these used 7.6 vCPU-hours.", "Its runs, timed or not, include those on its reference."]}}